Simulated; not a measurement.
{"formula": "Gd2V2O7", "space_group": "C2", "property": "surface energy and band edges", "of": {"face": "(1 1 0)", "terminations": ["half a plane of O, with O at 0.40 Å, V at 1.29 Å, Gd at 1.68 Å and O at 2.13 Å beneath it as cut", "half a plane of O, with O at 0.44 Å, V at 1.30 Å, Gd at 1.71 Å and 2 O at 2.23 Å beneath it as cut"]}, "method": {"name": "r²SCAN+U (U = 1 eV on V) on a slab", "program": "dft"}, "notes": ["The cut leaves half of one plane on each side, and a face that ends in a whole plane can have very different values.", "The cut breaks 6.7 Gd–O (2.26 Å) and 3.4 V–O (1.78 Å) bonds per nm², for the two new faces together.", "The slab's two sides differ, so its energy and stress are their means, and any pair of numbers is in the order of the terminations.", "With a U, the d or f electrons at a face may have several states, and no other was sought.", "The slab is bare and stoichiometric. A learned potential (PET-OMat, with Tb for Gd) chose its cut.", "The remaining notes are on the crystal's structure and ground state.", "The crystal's structure is within 0.1 Å of space group C2/m.", "In our tests on oxides, the gap in r²SCAN with a U missed measured ones by 0.5 eV on average, and was about as often too wide as too narrow.", "r²SCAN+U can choose the wrong magnetic order, or give one to a crystal that really has none.", "With a U, an order of the d orbitals can distort a crystal far more than it really does."], "caution": "Some of these results are doubtful; see the notes after them.", "values": {"mean_surface_energy_J_per_m2": null, "ionisation_energy_eV": null, "electron_affinity_eV": null}, "structure": {"cell": {"a": 6.91, "b": 9.417, "c": 5.131, "beta": 101.19}, "sites": [["Gd", "2a", 0, 0, 0], ["Gd", "2a", 0, 0.3843, 0], ["V", "4c", 0.236, 0.6909, 0.4077], ["O", "2b", 0, 0.6897, 0.5], ["O", "4c", 0.0931, 0.1941, 0.2782], ["O", "4c", 0.2339, 0.5359, 0.2084], ["O", "4c", 0.236, 0.8526, 0.2179]], "relaxed_in": "r²SCAN+U (U = 1 eV on V)", "starting_structure": "a calculated one from the Alexandria database", "slab": {"atoms": 66, "thickness_A": 16.5, "surface_cell": {"a": 5.84, "b": 10.26, "gamma": 96.6}}}, "ground_state": {"method": "r²SCAN+U", "program": "dft", "energy_above_hull_meV_per_atom": 114, "magnetic_order": "ferrimagnetic", "kind_of_order_is_decided_in_this_method": false}, "notes_on_the_results": {"notes": ["Those differ slightly, which adds to the error of any difference between the runs, and can by itself fail a check.", "As cut, the slab has an electric field inside, from a polar cut or from charge that passes between its sides, and it wasn't relaxed. Another termination of this face needn't have one. Such a field tilts a slab's levels, and makes its energy depend on its thickness. So its figures are unreliable, and none is given as a value.", "The remaining notes are on the crystal's structure and ground state.", "The crystal's relaxation began in space group C2/m with 11 atoms in the primitive cell, and didn't keep that symmetry.", "Another structure of this formula, one from the Materials Project in space group Fd-3m, lies 53 meV per atom below the crystal.", "The magnetic order is undecided, since the lowest states are too close to rank with confidence.", "The gap depends on the order: in r²SCAN+U and on the same k-points, another state, with opposed spins and no net moment, has a gap that is 0.16 eV wider."], "on_the_method": {"known_error": "None applies, since it gives no value."}}, "run_times": {"this_property": ["The learned potential PET-OMat, first guess at the structure, which DFT may not use (11 atoms): 9 s on 4 vCPUs (AMD EPYC).", "The learned potential PET-OMat, screening and relaxations of candidate slabs, 5 runs (at most 96 atoms): from 1.8 min (1 face) to 7.7 min (14 faces) on 16 vCPUs, summing to 17 min.", "r²SCAN+U single point (44 atoms, 25 k-points, spin-polarised, cell with vacuum): 11 min on 32 vCPUs (Intel Xeon).", "r²SCAN+U single point, 26 runs (spin-polarised): from 13 s (11 atoms, 175 k-points) to 15 min (110 atoms, 15 k-points, cell with vacuum) on 16 vCPUs (AMD EPYC), summing to 95 min.", "r²SCAN+U relaxation in a fixed cell, 11 runs (spin-polarised): from 61 s (11 atoms, 176 k-points, 10 steps) to 24 min (88 atoms, 8 k-points, cell with vacuum, 9 steps) on 16 vCPUs (AMD EPYC), summing to 70 min.", "r²SCAN+U single point with band energies (44 atoms, 25 k-points, bands at 38 k-points, spin-polarised, cell with vacuum): 9.1 min on 16 vCPUs (Intel Xeon).", "r²SCAN+U single point with band energies, 2 runs (11 atoms, bands at 1 k-point, spin-polarised): 20 s (48 k-points) and 41 s (135 k-points) on 4 vCPUs (AMD EPYC).", "HSE06 single point with band energies (11 atoms, 48 k-points, bands at 6 k-points, spin-polarised): 30 s on 16 vCPUs (AMD EPYC).", "HSE06 single point (33 atoms, 9 k-points, spin-polarised, cell with vacuum): 46 min on 16 vCPUs (AMD EPYC).", "Together these used 69 vCPU-hours.", "These runs were for 9 cuts of its faces together."]}}